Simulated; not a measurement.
{"formula": "RbCdF3", "space_group": "Pm-3m", "property": "refractive index and optical absorption", "method": {"name": "r²SCAN by independent particles, moved to HSE06's gap, without excitons, local fields, phonons or spin–orbit coupling", "program": "dft", "known_error": "In our tests on 54 crystals with direct gaps over 1.2 eV, it missed the refractive index measured below the gap by 3% on average, while Abbe numbers were about a quarter too high, and absorption near the edge was often only half the measured."}, "notes": ["The onsets rest on HSE06's gap, which is too narrow in such halides, and leave out excitons, which lower a real edge and so take back part of that error. In our tests on five, that gap lay from 1.5 eV under the measured edge of absorption to 0.3 above it.", "The remaining notes are on the crystal's structure and ground state.", "The gap of a halide in r²SCAN is typically 25 to 35% too narrow, by our tests."], "structure": {"cell": {"a": 4.415}, "sites": [["Rb", "1a", 0, 0, 0], ["Cd", "1b", 0.5, 0.5, 0.5], ["F", "3c", 0, 0.5, 0.5]], "relaxed_in": "r²SCAN", "starting_structure": "a calculated one from the Materials Project"}, "values": {"refractive_index_at_long_wavelengths": 1.5, "electronic_permittivity": 2.24, "refractive_index_at_589_nm": 1.51, "abbe_number": 76, "onset_of_direct_absorption_at_1_per_μm_eV": 7.0, "onset_above_band_gap_eV": 1.77, "onset_of_direct_absorption_at_10_per_μm_eV": 7.38, "direct_absorption_at_589_nm_per_μm": 0, "efficiency_of_an_ideal_solar_cell_0.5_μm_thick_by_direct_absorption_percent": 0.0}, "ground_state": {"method": "r²SCAN", "program": "dft", "energy_above_hull_meV_per_atom": 0, "magnetic_order": "none"}, "notes_on_the_results": {"notes": ["Every transition is moved up by 1.38 eV, which makes the least direct gap 7.00 eV, as in HSE06. The band gap in HSE06 is 5.23 eV, and without phonons nothing is absorbed between the two.", "The transition across r²SCAN's least direct gap, at Γ, is allowed: its Kane energy 2|p|²/m is 5.72 eV, as a mean over polarisations. That is summed over the 3 transitions within about 0.03 eV of the lowest.", "Up to 14 eV, the mean ε₂, smoothed, has peaks of 1.6 at 8.9 eV, 1.2 at 9.8 eV, 1.0 at 10.7 eV and 1.5 at 12.1 eV."]}, "run_times": {"this_property": ["HSE06 single point with band energies (5 atoms, 54 k-points, bands at 1 k-point): 7 s on 16 vCPUs (AMD EPYC).", "r²SCAN single point with independent-particle optics, 2 runs (5 atoms, 256 k-points): 4 s (1 k-point for the optics, 13 empty bands) and 13 s (20 empty bands) on 4 vCPUs.", "Together these used 3.0 vCPU-minutes."]}}